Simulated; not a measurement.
{"property": "core-level binding energies and their shifts (XPS)", "surface": "α-cristobalite SiO₂(101) with 4.9 OCH₃ per nm²", "species": "GaMe3 (trimethylgallium), after a reaction on the surface. It is split into C2H6Ga (bonded to the surface's O) and C2H6 (with CH3 from the slab, with no bond to the surface). Within the adsorbate 1 Ga–C bond opened. Within the slab 1 C–O bond opened.", "structure_from": "r²SCAN+rVV10 in our DFT code relaxed it, after a search with a learned potential. That search was for the whole adsorbate and met this product on the way, so other products may lie lower, and the barrier to it wasn't calculated. In that functional it lies at -2.37 eV from the clean slab and the free adsorbate.", "series": ["Core levels of the products of the adsorption of the compounds MMe3 on α-cristobalite SiO₂(101) with 4.9 OCH₃ per nm², changing the central atom M", "Core levels of the products of the adsorption of GaMe3 on α-cristobalite SiO₂(101), changing how the surface is ended"], "slab": "The slab was cut from the bulk crystal, with two sheets of tetrahedra. Its lowest layers are held at the bulk's places, and their cut bonds are capped with H. Its top was annealed with the learned potential PET-MAD-S 1.6, and r²SCAN+rVV10 then chose among several forms. Here its cell has 64 O, 32 Si, 41 H, 11 C and Ga in all, on 1.63 nm², which makes 0.61 of the added species per nm².", "definition": "A binding energy is the energy that takes one electron out of that atom's core shell, with the other electrons relaxed and the nuclei held, as in the main line of an X-ray photoelectron spectrum (XPS). It counts from the clean face's vacuum level, with the substrate's own lines held where they are on the clean face, as spectra are aligned in practice. A measured spectrum counts from the sample's Fermi level, and so lies several eV lower, so it's the distances between the lines here, the substrate's included, that compare with one. A shift is this line less the other, so that a positive one is a higher binding energy. Its initial-state part is the change in the depth of the shell's Kohn–Sham level without a hole, and its final-state part is the rest, which is negative where the hole is better screened. Satellites, multiplets and vibrations are left out.", "method": "Plane-wave PAW DFT in VASP 6.6.1, in r²SCAN, HSE06 and PBEsol, all on that one structure, with a cutoff of 450 eV, real-space projectors, Gaussian smearing of 0.05 eV, the Γ point, and the Coulomb kernel cut off across the vacuum. The PAW files are O, Si_GW, H, C and Ga_d. Each energy is the difference of two self-consistent total energies, with and without the hole (ΔSCF). The hole is spherical and has no spin, and the rest of the core is frozen. The runs have no spin. The electron leaves the slab. Our own classical correction turns the thin slab, with a hole in every cell, into a thick solid with one hole. It treats the hole as a charge in a layered dielectric (after Komsa and Pasquarello, Phys. Rev. Lett. 110, 095505, 2013), whose permittivity is the slab's own answer to a field in r²SCAN. With a hole the bands' fillings are held, with few or no empty bands, so VASP's warnings of too few bands and of their order are expected. The energy is minimised until a step gains under 3 meV, or for at most 16 steps (twice, if those still gain over 30), in PBEsol from the ground state's orbitals, and then in each other functional from the last one's. That aims at the state which grows out of the ground state, though where the hole pulls an empty level down, electrons can drift into it. Charges are Bader's, from critic2, and count the hole's own. They're only a rough guide to a shift, since a hole makes its atom's basin swell, and the border between two atoms of one element moves easily. So a species' gain of Bader electrons overstates what the hole draws from the slab, most of all where its atom is bonded to the surface. A bond here is a distance within about 0.4 Å of the sum of two covalent radii.", "scale": "The calculation gives only differences, so each functional is made to match one measured line of each element, which no shift depends on: Ga 2p3/2 at 1116.4 eV from the Fermi level in gallium (as given by the X-Ray Data Booklet), with HSE06 made to match r²SCAN on GaMe3 gas instead; C 1s at 290.84 eV in CH4 gas (as given by Wang and Chong, 2025); O 1s at 539.9 eV in H2O gas (as given by Ozaki et al., 2016); Si 2p3/2 at 107.1 eV in SiH4 gas (our estimate from the 107.3 eV that Ozaki et al., 2016 give for Si 2p, which we take for the doublet's centre). ", "known_errors": "Our lab check was on OH, water and small molecules on oxides, half of them on TiO₂. r²SCAN missed 14 measured shifts between two lines of one element in one sample by 0.30 eV on average, or 11% of their mean size (HSE06 by 0.31 eV and PBEsol by 0.29 eV), and by 1.1 at most, and had the right sign in 14 of the 14 of 0.2 eV or more. It missed 4 distances between lines of unlike elements by 0.34 eV on average, or 0.16% (HSE06 by 0.26 eV and PBEsol by 0.53 eV), and by 0.5 at most. That met our own marks. It had no case like this one, with such a species on this sort of substrate, so these values' errors may be larger. The scale of Ga is set in a metallic crystal, and carries over to other materials less well. On such scales r²SCAN's binding energies of gases were off from measurements by -0.1 to +0.1 eV for Sn, -1.2 to -0.3 eV for Ti, -1.1 to -0.3 eV for Cr, +0.3 to +0.4 eV for Fe and +0.2 to +0.9 eV for Co (at most 0.3%), and no other element was tested. A distance between such a line and another element's has that error too, and shifts between like compounds should be surer. On the molecules by which we chose the PAW files, r²SCAN's shifts differed on average from those of all-electron PySCF, whose whole core relaxes, by 0.04 eV for Ga (2%; 4 molecules; 0.29 eV in the final-state part alone), 0.05 eV for C (1%; 10 molecules; 0.03 eV in the final-state part alone), 0.03 eV for O (2%; 8 molecules; 0.05 eV in the final-state part alone) and 0.18 eV for Si (7%; 6 molecules; 0.11 eV in the final-state part alone). In tests on a few insulators and semiconductors, a line moved by 0.03 eV on average and 0.16 at most with the holes twice as far apart, at the same coverage (21 holes, in PBEsol); by 0.03 eV on average and 0.10 at most with a thicker slab (9 holes, in PBEsol); by 0.01 eV on average and 0.08 at most with a finer k-mesh (15 holes, in PBEsol); by 0.03 eV on average and 0.13 at most with a cutoff of 600 eV and exact projectors (9 holes, in r²SCAN). Between our thin slabs of one compound, the distance of the substrate's own lines from each other varies by up to about 0.4 eV (0.7 in SrTiO₃). No shift of a surface species from a free molecule was checked against measurements, and such a one also has the error of the face's vacuum level. The lines are for this coverage, and include the field of the species in the other cells. In three PBEsol tests outside metals, a quarter of the coverage moved a line by 0.14 to 0.37 eV, or 14 to 27% of the species' change to the vacuum level. A line also depends on its structure: bonds 0.02 Å shorter moved one molecule's Hf 4f by 0.22 eV.", "substrate": {"about": "Its own lines are of a hole on one atom near the clean slab's middle, which is only 5 Å under its outermost atoms, moved by their initial-state shifts to the mean of that element's atoms there.", "binding_energy_eV": {"Si 2p3/2": {"r²SCAN": 107.61, "HSE06": 107.63, "PBEsol": 107.39}, "O 1s": {"r²SCAN": 536.85, "HSE06": 536.8, "PBEsol": 536.86}}, "electronic_permittivity_in_the_slab's_middle_in_r²SCAN": 2.2, "change_of_the_vacuum_level_from_the_clean_face's_in_r²SCAN_eV": 0.07}, "lines": [{"line": "Ga 2p3/2", "atom": "Ga1", "which_is": "Ga in C2H6Ga, bonded to 2 C, and to O of the surface", "atoms_like_it_with_itself": 1, "bond_lengths_ang": {"C": [1.95, 1.95], "surface O": [1.84]}, "height_over_the_clean_face's_outermost_heavy_atom_ang": 0.1, "binding_energy_eV": {"r²SCAN": 1121.91, "HSE06": 1121.94, "PBEsol": 1121.77}, "shifts": [{"from": "free GaMe3's Ga bonded to 3 C", "eV": {"r²SCAN": -1.25, "HSE06": -1.22, "PBEsol": -1.3}, "initial-state_part_in_r²SCAN_eV": -0.61, "final-state_part_in_r²SCAN_eV": -0.64}], "in_r²SCAN": {"bader_charge_without_and_with_the_hole_e": [1.49, 1.81], "species'_gain_of_bader_electrons_with_the_hole": 0.28, "correction_for_the_hole's_images_already_included_eV": 2.13}}, {"line": "C 1s", "atom": "C2", "which_is": "C in CH3, bonded to 3 H, and to C of the surface", "atoms_like_it_with_itself": 1, "bond_lengths_ang": {"H": [1.09, 1.09, 1.09], "surface C": [1.52]}, "height_over_the_clean_face's_outermost_heavy_atom_ang": 1.0, "binding_energy_eV": {"r²SCAN": 289.37, "HSE06": 289.38, "PBEsol": 289.35}, "shifts": [{"from": "free GaMe3's C bonded to 3 H and Ga", "eV": {"r²SCAN": -0.2, "HSE06": -0.21, "PBEsol": -0.32}, "initial-state_part_in_r²SCAN_eV": 0.04, "final-state_part_in_r²SCAN_eV": -0.24}], "in_r²SCAN": {"bader_charge_without_and_with_the_hole_e": [0.0, -1.09], "species'_gain_of_bader_electrons_with_the_hole": 0.62, "correction_for_the_hole's_images_already_included_eV": 2.23}}, {"line": "C 1s", "atom": "C3", "which_is": "C in C2H6Ga, bonded to 3 H and Ga", "atoms_like_it_with_itself": 2, "bond_lengths_ang": {"H": [1.09, 1.09, 1.09], "Ga": [1.95]}, "height_over_the_clean_face's_outermost_heavy_atom_ang": 0.6, "binding_energy_eV": {"r²SCAN": 288.26, "HSE06": 288.27, "PBEsol": 288.33}, "shifts": [{"from": "free GaMe3's C bonded to 3 H and Ga", "eV": {"r²SCAN": -1.32, "HSE06": -1.32, "PBEsol": -1.34}, "initial-state_part_in_r²SCAN_eV": -0.48, "final-state_part_in_r²SCAN_eV": -0.84}], "in_r²SCAN": {"bader_charge_without_and_with_the_hole_e": [-0.45, -1.22], "species'_gain_of_bader_electrons_with_the_hole": 0.19, "range_of_the_like_atoms'_initial-state_shifts_from_this_one_eV": [0.0, 0.07], "correction_for_the_hole's_images_already_included_eV": 2.16}}, {"line": "O 1s", "atom": "O4", "which_is": "surface O bonded to Si, and to Ga of the species", "atoms_like_it_with_itself": 1, "bond_lengths_ang": {"Si": [1.59], "species Ga": [1.84]}, "height_over_the_clean_face's_outermost_heavy_atom_ang": -1.3, "binding_energy_eV": {"r²SCAN": 535.25, "HSE06": 535.19, "PBEsol": 535.33}, "shifts": [{"from": "the substrate's own line", "eV": {"r²SCAN": -1.6, "HSE06": -1.61, "PBEsol": -1.53}, "initial-state_part_in_r²SCAN_eV": -1.19, "final-state_part_in_r²SCAN_eV": -0.41}], "in_r²SCAN": {"bader_charge_without_and_with_the_hole_e": [-1.5, -0.85], "correction_for_the_hole's_images_already_included_eV": 2.04}}, {"line": "C 1s", "atom": "C5", "which_is": "surface C bonded to 3 H, and to C of the species", "atoms_like_it_with_itself": 1, "bond_lengths_ang": {"H": [1.09, 1.09, 1.09], "species C": [1.52]}, "height_over_the_clean_face's_outermost_heavy_atom_ang": 1.7, "binding_energy_eV": {"r²SCAN": 289.62, "HSE06": 289.63, "PBEsol": 289.61}, "in_r²SCAN": {"bader_charge_without_and_with_the_hole_e": [0.01, -1.08], "correction_for_the_hole's_images_already_included_eV": 2.28}}], "agreement_of_the_functionals": {"shifts_whose_sign_they_agree_on": 4, "shifts_whose_sign_they_disagree_on": 0, "their_mean_span": "0.08 eV, or 7% of the shifts' mean size"}, "clean_face's_top_atoms'_binding_energies_in_r²SCAN_eV": ["C bonded to 3 H and O, 0.0 Å deep: 291.12", "O bonded to C and Si, 0.8 Å deep: 537.05", "O bonded to 2 Si, 2.3 Å deep: 537.03", "O bonded to C and Si, 1.3 Å deep: 537.11", "O bonded to 2 Si, 2.7 Å deep: 536.99"], "structure": {"about": "In Å, with z along the outward normal. The atoms with lines are numbered, and the rest of the species and the slab's nearest atoms follow.", "cell_ang": [[12.857, 0.0, 0.0], [-2.052, 12.692, 0.0], [0.0, 0.0, 22.0]], "atoms": ["Ga1 0.00 0.00 0.00", "C2 -3.43 -0.79 0.94", "C3 0.26 -1.86 0.51", "O4 -1.15 0.12 -1.43", "C5 -4.81 -0.61 1.56", "H 0.98 -1.99 1.32", "H 0.60 -2.45 -0.35", "H -0.70 -2.26 0.84", "C 0.02 1.62 1.08", "H -0.99 1.88 1.40", "H 0.39 2.44 0.46", "H 0.65 1.51 1.96", "H -3.26 -0.10 0.12", "H -3.29 -1.80 0.54", "H -2.64 -0.62 1.68", "H -5.60 -0.74 0.82", "H -4.92 0.39 1.99", "H -4.98 -1.33 2.36", "Si -1.40 -0.57 -2.83", "H -0.45 4.54 0.61", "H -5.09 -2.97 -0.24", "O 2.03 0.47 -0.95", "O 2.56 -3.25 -1.39", "H -3.79 2.23 -0.14", "O -0.89 0.45 -4.01", "H 2.02 -4.62 0.07", "O -0.55 -1.95 -2.98", "H -2.16 4.23 0.97", "O -1.56 3.68 -0.91", "H 2.82 -0.04 0.88", "O -2.95 -0.96 -3.15", "H -5.43 1.53 -0.22", "H 3.22 -3.39 0.53", "C 2.89 -4.06 -0.27", "C -1.46 4.56 0.20", "H 3.22 -1.17 -0.45", "C -4.86 2.46 -0.22", "C 3.10 -0.12 -0.17", "O 1.03 1.93 -2.83"]}, "run_times": ["the ground state of a slab in VASP, in PBEsol and then r²SCAN and then HSE06, with its answer to a field (149 atoms): 1,470 s on 16 vCPUs (AMD EPYC).", "a core hole of a slab in VASP, in PBEsol and then r²SCAN and then HSE06, 5 runs (149 atoms): 831 to 1,151 s each on 16 vCPUs (AMD EPYC, Intel Xeon)."]}